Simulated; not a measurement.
{"formula": "Li2ScTiO4", "space_group": "Imm2", "property": "Bader charges", "method": {"name": "r²SCAN+U (U = 1.4 eV on Ti), with Bader's analysis of the density", "program": "our DFT code", "known_error": "In our tests on over 100 crystals, our DFT code's and VASP's mean charges of an element differed by 0.01 e in the median, and by about 0.3 e at most, in perchlorates, where our DFT code's match a calculation with all the electrons."}, "notes": ["A Bader charge is not an oxidation state: in a salt it's usually smaller, and in an alloy it also counts how the atoms share the space.", "Our own script averages the atoms' charges, and gives any maximum of the density on a bond between two like atoms of a non-metal or metalloid to those atoms.", "The remaining notes are on the crystal's structure and ground state.", "r²SCAN+U can choose the wrong magnetic order, or give one to a crystal that really has none.", "A U can give moments to a compound with one d electron that really has none, as it does the metal SrVO₃, and VO₂, whose ions really pair.", "With a U, an order of the d orbitals can distort a crystal far more than it really does."], "caution": "The crystal's structure or ground state is in some doubt; see the notes after the results.", "values": {"mean_charges_e": {"Li": 0.9, "Sc": 2.04, "Ti": 2.03, "O": -1.47}, "mean_basin_volumes_Å3": {"Li": 2.9, "Sc": 8.1, "Ti": 8.1, "O": 13.8}}, "structure": {"cell": {"a": 4.041, "b": 4.214, "c": 9.077}, "sites": [["Li", "2a", 0, 0, 0], ["Li", "2b", 0, 0.5, 0.2949], ["Sc", "2a", 0, 0, 0.5315], ["Ti", "2b", 0, 0.5, 0.767], ["O", "2a", 0, 0, 0.2869], ["O", "2a", 0, 0, 0.7629], ["O", "2b", 0, 0.5, 0.5358], ["O", "2b", 0, 0.5, 0.9968]], "relaxed_in": "r²SCAN+U (U = 1.4 eV on Ti)", "starting_structure": "a calculated one, made by putting other elements into a structure from the Materials Project or the Crystallography Open Database and relaxing it with the learned potential PET-OMat"}, "ground_state": {"method": "r²SCAN+U", "program": "our DFT code", "energy_above_hull_meV_per_atom": 6, "magnetic_order": "antiferromagnetic"}, "notes_on_the_results": {"notes": ["The remaining notes are on the crystal's structure and ground state.", "The crystal's relaxation began in space group I-4m2 with 8 atoms in the primitive cell, and didn't keep that symmetry.", "The pattern of the opposed spins is in doubt, since the order that was lowest in rougher runs seems to lack a change of structure by which the ground state gained.", "Against the structure on which the magnetic orders were first compared, the lowest one's relaxation strains the crystal by up to 2.4% and shifts atoms by up to 0.21 Å."]}, "run_times": {"this_property": ["Our DFT code, r²SCAN+U single point with Bader charges (16 atoms, 256 k-points, spin-polarised): 23 s on 16 vCPUs (Intel Xeon)."]}}